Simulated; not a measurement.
{"material": "amorphous TiO₂", "defect": "interstitial Co", "method": "These results are calculated by density functional theory, in the hybrid HSE06 unless a key names another functional. The film is modelled by 6 periodic cells, with no surface, which were chosen from 8 for a low energy and a wide gap. First the learned potential PET-MAD-S 1.6 quenched them from the melt at about 50 K/ps, with springs to keep hot anions from pairing. r²SCAN then aged each by keeping whichever of over 100 local disturbances lowered it, and r²SCAN+rVV10 relaxed it to zero stress. Plain r²SCAN then relaxed its atoms once more. Each site is a random hollow of a cell. The film only relaxes about the defect, and isn't melted or annealed with it, so an impurity that was there during growth may be bonded otherwise. The search can move the defect by a bond or more, and to another place at each charge. Our plane-wave PAW DFT code relaxed each charge at fixed volume and spin, first in r²SCAN (500 eV) from distorted starts and from the neighbouring charges' structures, and then in HSE06 (450 eV) from the best of those, and at some sites also from the bond that two holes make in the cell with nothing added, at Γ. Spin–orbit coupling and zero-point motion are left out. Charged cells have Kumagai and Oba's correction, and vertical levels that of Gake et al., both in our own code, with the film's dielectric constants from perturbation theory in r²SCAN, at Γ in one to three of its cells. A carrier that is trapped away from the defect gets a point charge of its own, even in a neutral cell. Where such a neutral has one pair and no spin, the defect's point charge is shifted by the dipole of the ions' moves. With a distant carrier the correction is rough, and can be off by more than the error stated below.", "known_error": "In our tests, mostly on vacancies, H and main-group guests in oxides and nitrides, a site's thermodynamic level in HSE06 moved by 0.05 eV in VASP at the same structures (root mean square), by 0.2 in a cell four times as large, and by 0.2 with 60% more starts, which moved a mean of six sites by 0.1. Most hardly moved, and a few by 1 eV or more. Those starts moved HSE06's vertical levels by 0.4 eV, and formation energies in both HSE06 and r²SCAN by 0.2, apart from two sites in Si₃N₄. Where we compared them, HSE06's gaps of such cells lay from about 1.5 eV under measured ones (SiO₂ and AlN) to about 1 over (Nb₂O₅), so whether a level near an edge is in a real film's gap isn't settled.", "check_against_measurements": "In HSE06, eleven vertical levels in amorphous oxides were 0.9 eV from measured absorption, photoemission and detrapping energies (root mean square), which misses our bar of 0.6, though an absorption also has the attraction that these leave out. The error in a change was 1.2 eV, against 2.1 for predicting none. HSE06's thermodynamic levels in two silicate glasses failed against redox potentials in melts: under 80% of pairs were in order, and changes were worse than predicting none. A melt compensates each charge and these cells don't, and the errors follow the defect's charge, by about 1 eV for each unit.", "definitions": "A level is the Fermi level at which two relaxed charges are equal in energy, whatever barrier lies between them. A vertical level keeps the atoms of its first charge, and has no attraction between electron and hole. Each method's edges are its own highest filled and lowest empty levels of the same cell with nothing added. They can be tail states, and they and the film's own traps can lie on the miscoordinated atoms that a fast quench leaves. U is the level at which a charge gains an electron less that at which it loses one. It is given only at sites where every carrier is on or beside the defect, and the spin on the Co changes in both steps with no bond between anions made or broken, so its mean needn't be the difference of the mean levels. A carrier counts as spread if under about half of it lies in a sphere of 15 atoms' volume. So small a cell can't hold a shallow, hydrogen-like state. A state with no unpaired electron is spin-restricted. Each method has its own state of each charge, which is the lowest that it found before any correction, except that one with a spread carrier has to be 0.7 eV lower to count, and one with a carrier trapped elsewhere 0.5 eV. Charges that weren't tried can be lower, as the film itself can trap further carriers. A bond is any contact within 0.45 Å of the covalent radii's sum that no third atom bridges at over 80°. But two cations, or two anions, that have two N or O neighbours in common count as bonded only if they share a filled orbital near the gap. Formation energies have the Fermi level at the method's own valence edge, and exchange atoms with fcc Co. They leave out what the glass itself gained, where undoing the defect shows a gain. If the Co held all the change, its formal valence would be the charge. An atom's spin or share is that in its Voronoi cell. Where a state lists contacts between the film's cations, two that have an N or O neighbour in common appear only if they share a filled orbital near the gap. A real bond can be missing from that list.", "charges_tried": ["+4", "+3", "+2", "+1", "0"], "site": "4 of 6", "place_angstrom": [6.93, 9.78, 6.92], "the_host_cells_atoms_by_number_of_bonds_in_r2scan": {"O": {"2": 16, "3": 46, "4": 10}, "Ti": {"4": 2, "5": 7, "6": 22, "7": 5}}, "structure_before_relaxing_made_from_the_r2scan_host": {"lattice_angstrom": [[10.589, 0.21, 0.247], [0.209, 10.843, 0.093], [0.248, 0.098, 10.787]], "positions_angstrom": {"O1": [4.36, 4.48, 0.69], "O2": [4.4, 3.55, 3.91], "O3": [6.6, 5.68, 9.8], "O4": [8.26, 1.69, 6.59], "O5": [0.23, 1.23, 9.55], "O6": [7.53, 3.65, 0.26], "O7": [5.27, 7.75, 9.95], "O8": [6.3, 8.4, 4.4], "O9": [2.71, 1.0, 9.96], "O10": [9.65, 1.86, 1.42], "O11": [5.15, 6.38, 3.42], "O12": [9.17, 4.1, 5.79], "O13": [9.73, 1.47, 4.36], "O14": [2.16, 7.64, 7.29], "O15": [6.7, 1.44, 4.33], "O16": [5.92, 8.26, 1.43], "O17": [1.65, 4.91, 0.65], "O18": [1.21, 3.0, 5.16], "O19": [9.97, 8.36, 7.82], "O20": [5.02, 11.01, 8.32], "O21": [1.53, 2.36, 2.55], "O22": [9.52, 4.67, 0.93], "O23": [6.15, 6.33, 6.13], "O24": [5.36, 10.74, 5.59], "O25": [3.48, 8.51, 4.7], "O26": [8.58, 3.46, 3.26], "O27": [1.55, 10.95, 1.4], "O28": [8.72, 2.81, 9.04], "O29": [8.7, 8.13, 2.75], "O30": [2.65, 4.91, 3.05], "O31": [4.94, 8.17, 7.07], "O32": [1.84, 6.01, 9.26], "O33": [10.25, 10.26, 3.14], "O34": [4.23, 5.68, 8.46], "O35": [10.91, 2.48, 7.53], "O36": [5.1, 2.55, 6.89], "O37": [10.17, 9.68, 0.49], "O38": [9.34, 7.13, 9.93], "O39": [0.26, 6.91, 0.8], "O40": [6.67, 3.71, 5.25], "O41": [6.74, 1.2, 0.63], "O42": [2.88, 9.31, 10.65], "O43": [2.73, 1.71, 7.47], "O44": [11.11, 8.79, 5.41], "O45": [5.82, 2.89, 9.52], "O46": [7.45, 5.16, 7.65], "O47": [3.3, 1.69, 4.91], "O48": [8.9, 10.67, 8.82], "O49": [8.42, 9.99, 5.31], "O50": [7.3, 6.3, 1.31], "O51": [4.2, 1.84, 1.37], "O52": [4.95, 10.31, 0.23], "O53": [2.67, 10.22, 6.71], "O54": [0.58, 3.67, 9.79], "O55": [10.02, 5.3, 8.28], "O56": [1.89, 4.13, 7.5], "O57": [6.98, 10.3, 2.7], "O58": [10.8, 6.26, 3.55], "O59": [3.26, 3.32, 9.47], "O60": [7.68, 5.84, 3.73], "O61": [0.97, 5.72, 5.89], "O62": [1.43, 8.18, 2.59], "O63": [10.82, 11.07, 6.74], "O64": [1.62, 10.93, 4.31], "O65": [6.15, 3.85, 2.23], "O66": [8.93, 6.74, 6.02], "O67": [0.88, 9.55, 8.85], "O68": [3.35, 6.85, 1.35], "O69": [7.35, 7.69, 8.48], "O70": [3.64, 5.91, 5.79], "O71": [7.95, 9.17, 10.67], "O72": [3.68, 9.83, 2.31], "Ti73": [6.67, 10.25, 0.93], "Ti74": [4.72, 7.19, 5.14], "Ti75": [4.5, 4.93, 2.55], "Ti76": [3.33, 4.97, 10.17], "Ti77": [9.33, 1.34, 7.91], "Ti78": [10.54, 7.0, 5.12], "Ti79": [0.19, 1.1, 2.45], "Ti80": [3.29, 0.39, 0.86], "Ti81": [7.06, 7.41, 10.6], "Ti82": [7.59, 5.26, 5.56], "Ti83": [10.26, 8.7, 2.05], "Ti84": [9.67, 3.01, 10.75], "Ti85": [5.87, 6.61, 8.03], "Ti86": [2.47, 3.14, 3.86], "Ti87": [4.48, 9.92, 6.96], "Ti88": [1.69, 1.22, 5.97], "Ti89": [2.62, 5.83, 7.33], "Ti90": [1.63, 6.22, 1.99], "Ti91": [8.24, 2.57, 4.84], "Ti92": [4.11, 8.37, 0.59], "Ti93": [1.15, 9.03, 7.07], "Ti94": [7.24, 4.03, 9.18], "Ti95": [2.43, 9.41, 3.56], "Ti96": [5.74, 2.72, 0.76], "Ti97": [8.95, 6.79, 8.0], "Ti98": [1.48, 10.5, 10.35], "Ti99": [6.82, 10.24, 4.49], "Ti100": [10.8, 4.31, 6.84], "Ti101": [9.6, 9.2, 9.55], "Ti102": [10.9, 5.87, 10.48], "Ti103": [1.59, 2.42, 8.87], "Ti104": [5.2, 2.29, 5.07], "Ti105": [4.44, 1.93, 8.4], "Ti106": [7.01, 7.44, 2.92], "Ti107": [10.11, 10.49, 5.02], "Ti108": [7.96, 4.62, 2.05], "Co109": [6.93, 9.78, 6.92]}}, "gap_in_hse06_ev": 4.23, "gap_in_r2scan_ev": 2.96, "levels": [{"charges": "+4/+3", "above_valence_edge_in_hse06_ev": 1.42, "below_conduction_edge_in_hse06_ev": 2.82, "above_valence_edge_in_r2scan_ev": 0.17, "notes_on_hse06": ["Here a carrier lies mainly on the film's atoms beyond the defect's first neighbours at charge +4, in a trap that the film has anyway or that the defect made."]}, {"charges": "+3/+2", "above_valence_edge_in_hse06_ev": 1.55, "below_conduction_edge_in_hse06_ev": 2.68, "above_valence_edge_in_r2scan_ev": 1.09}, {"charges": "+2/+1", "above_valence_edge_in_hse06_ev": 3.75, "below_conduction_edge_in_hse06_ev": 0.49, "above_valence_edge_in_r2scan_ev": 2.48}, {"charges": "+1/0", "above_valence_edge_in_hse06_ev": 3.3, "below_conduction_edge_in_hse06_ev": 0.94, "above_valence_edge_in_r2scan_ev": 2.85, "notes_on_hse06": ["Here a carrier lies mainly on the film's atoms beyond the defect's first neighbours at charge 0, in a trap that the film has anyway or that the defect made."]}, {"charges": "+2/0", "above_valence_edge_in_hse06_ev": 3.52, "below_conduction_edge_in_hse06_ev": 0.71, "above_valence_edge_in_r2scan_ev": 2.66, "notes_on_hse06": ["Here a carrier lies mainly on the film's atoms beyond the defect's first neighbours at charge 0, in a trap that the film has anyway or that the defect made."]}], "vertical_levels": [{"from_charge": "+3", "to_charge": "+2", "above_valence_edge_in_hse06_ev": 2.67, "below_conduction_edge_in_hse06_ev": 1.56}, {"from_charge": "+2", "to_charge": "+3", "above_valence_edge_in_hse06_ev": -0.03, "below_conduction_edge_in_hse06_ev": 4.26, "notes_on_hse06": ["Here it lies within the valence band."]}, {"from_charge": "+1", "to_charge": "+2", "above_valence_edge_in_hse06_ev": 2.66, "below_conduction_edge_in_hse06_ev": 1.58}], "u_by_charge_in_hse06_ev": {"+2": 2.2}, "states_in_hse06": [{"charge": "+4", "unpaired_electrons": 3, "carriers": "some trapped elsewhere in the film", "lowest_of_the_charges_tried_at_fermi_levels": "below 1.42 eV", "formation_energy_in_r2scan_ev": -5.28, "correction_included_in_hse06_ev": 1.58, "bonds_of_the_added_Co": "O at 1.97, O at 1.97, O at 1.98, O at 2.19 Å", "new_bonds_between_anions": ["O17–O32 at 1.45 Å"], "atoms_with_most_spin": [{"atom": "Co109", "spin": 2.75}], "trapped_pairs": [{"what": "two holes, in a new bond", "mainly_on": [{"atom": "O17", "from_the_added_atom_angstrom": 7.4, "bonds": "O at 1.45, Ti at 1.99, Ti at 2.08, Ti at 2.24 Å"}, {"atom": "O32", "from_the_added_atom_angstrom": 6.3, "bonds": "O at 1.45, Ti at 1.97, Ti at 2.05 Å"}]}], "other_minima": [{"uncorrected_energy_over_this_in_hse06_ev": 0.59, "unpaired_electrons": 5}, {"uncorrected_energy_over_this_in_hse06_ev": 1.15, "unpaired_electrons": 5, "carriers": "on or beside the defect"}, {"uncorrected_energy_over_this_in_hse06_ev": 1.46, "unpaired_electrons": 3, "carriers": "on or beside the defect"}, {"uncorrected_energy_over_this_in_hse06_ev": 1.67, "unpaired_electrons": 1, "carriers": "on or beside the defect"}], "unpaired_electrons_tried_in_either_method": [1, 3, 5], "starts": {"HSE06": 5, "r²SCAN": 27}, "largest_force_ev_per_angstrom": 0.032, "relaxed_positions_of_atoms_that_moved_over_0.15_angstrom": {"O3": [6.63, 5.79, 9.68], "O14": [2.02, 7.49, 7.47], "O17": [1.83, 5.11, 0.32], "O19": [9.83, 8.42, 7.83], "O24": [5.35, 10.53, 5.6], "O30": [2.56, 4.87, 2.82], "O32": [2.02, 5.95, 9.87], "O48": [8.81, 10.6, 8.7], "O49": [8.38, 9.97, 5.47], "O55": [10.14, 5.44, 8.47], "O59": [3.34, 3.2, 9.42], "O68": [3.42, 6.89, 1.48], "O69": [7.33, 7.85, 8.28], "O70": [3.63, 5.91, 5.61], "Ti76": [3.66, 4.85, 9.95], "Ti89": [2.67, 5.82, 7.07], "Ti90": [1.67, 6.38, 1.97], "Ti102": [10.63, 5.82, 10.5], "Ti104": [5.21, 2.46, 5.01], "Co109": [7.97, 9.46, 7.33]}}, {"charge": "+3", "unpaired_electrons": 4, "carriers": "on or beside the defect", "lowest_of_the_charges_tried_at_fermi_levels": "above 1.42 eV and below 1.55 eV", "formation_energy_in_r2scan_ev": -5.1, "correction_included_in_hse06_ev": 1.0, "bonds_of_the_added_Co": "O at 1.73, O at 1.86, O at 1.95, O at 1.95 Å", "atoms_with_most_spin": [{"atom": "Co109", "spin": 3.11}, {"atom": "O69", "spin": 0.38, "from_the_added_atom_angstrom": 1.7, "bonds": "Co at 1.73, Ti at 2.07, Ti at 2.19 Å"}, {"atom": "O19", "spin": 0.16, "from_the_added_atom_angstrom": 1.9, "bonds": "Co at 1.95, Ti at 2.04, Ti at 2.09, Ti at 2.10 Å"}, {"atom": "O49", "spin": 0.12, "from_the_added_atom_angstrom": 1.9, "bonds": "Co at 1.86, Ti at 1.92, Ti at 1.93 Å"}], "other_minima": [{"uncorrected_energy_over_this_in_hse06_ev": 0.22, "unpaired_electrons": 4}, {"uncorrected_energy_over_this_in_hse06_ev": 1.57, "unpaired_electrons": 4, "carriers": "some trapped elsewhere in the film"}], "unpaired_electrons_tried_in_either_method": [0, 2, 4], "starts": {"HSE06": 4, "r²SCAN": 24}, "largest_force_ev_per_angstrom": 0.018, "relaxed_positions_of_atoms_that_moved_over_0.15_angstrom": {"O1": [4.44, 4.62, 0.6], "O3": [7.04, 6.06, 9.35], "O4": [8.38, 1.82, 6.6], "O5": [0.24, 1.13, 9.4], "O6": [7.52, 3.81, 0.17], "O12": [9.29, 4.14, 5.58], "O14": [2.01, 7.59, 7.29], "O15": [6.7, 1.45, 4.5], "O18": [1.27, 2.96, 5.02], "O19": [9.8, 8.36, 7.86], "O21": [1.6, 2.25, 2.48], "O23": [6.14, 6.29, 6.39], "O24": [5.3, 10.57, 5.6], "O26": [8.51, 3.38, 3.15], "O31": [4.74, 8.22, 7.13], "O38": [8.99, 7.49, 10.04], "O45": [5.88, 3.01, 9.44], "O46": [7.89, 4.84, 7.54], "O48": [8.77, 10.57, 8.54], "O49": [8.41, 10.01, 5.48], "O51": [4.17, 1.95, 1.26], "O54": [0.65, 3.56, 9.88], "O55": [10.04, 5.6, 8.86], "O57": [6.85, 10.42, 2.8], "O68": [3.41, 6.9, 1.49], "O69": [7.24, 8.16, 8.05], "O71": [7.83, 9.46, 10.68], "Ti73": [6.56, 10.41, 1.0], "Ti81": [7.14, 7.59, 10.73], "Ti82": [7.56, 5.35, 5.68], "Ti85": [5.57, 6.94, 8.23], "Ti86": [2.57, 3.07, 3.71], "Ti89": [2.47, 5.8, 7.36], "Ti94": [7.37, 4.01, 9.11], "Ti97": [8.75, 6.58, 8.22], "Ti100": [10.92, 4.1, 6.49], "Ti101": [9.52, 9.24, 9.68], "Ti102": [11.03, 5.75, 10.6], "Ti104": [5.28, 2.47, 5.03], "Co109": [8.23, 9.29, 7.19]}}, {"charge": "+2", "unpaired_electrons": 3, "carriers": "on or beside the defect", "lowest_of_the_charges_tried_at_fermi_levels": "above 1.55 eV and below 3.52 eV", "formation_energy_in_r2scan_ev": -4.01, "correction_included_in_hse06_ev": 0.62, "bonds_of_the_added_Co": "O at 1.95, O at 1.96, O at 1.96, O at 2.19 Å", "atoms_with_most_spin": [{"atom": "Co109", "spin": 2.74}], "other_minima": [{"uncorrected_energy_over_this_in_hse06_ev": 0.11, "unpaired_electrons": 3}], "unpaired_electrons_tried_in_either_method": [1, 3], "starts": {"HSE06": 2, "r²SCAN": 18}, "largest_force_ev_per_angstrom": 0.044, "relaxed_positions_of_atoms_that_moved_over_0.15_angstrom": {"O3": [6.72, 5.82, 9.69], "O14": [2.01, 7.56, 7.29], "O24": [5.35, 10.55, 5.62], "O32": [1.94, 5.9, 9.27], "O38": [9.15, 7.26, 9.92], "O48": [8.84, 10.57, 8.69], "O49": [8.37, 9.98, 5.46], "O51": [4.17, 1.91, 1.23], "O58": [10.77, 6.67, 3.51], "O62": [1.6, 8.29, 2.52], "O69": [7.31, 7.85, 8.19], "O72": [3.7, 10.18, 2.52], "Ti76": [3.43, 4.9, 10.06], "Ti83": [10.29, 8.61, 2.17], "Ti90": [1.78, 6.35, 2.02], "Ti101": [9.59, 9.13, 9.69], "Ti102": [11.17, 5.7, 10.73], "Ti104": [5.21, 2.44, 5.03], "Co109": [8.0, 9.45, 7.32]}}, {"charge": "+1", "unpaired_electrons": 2, "carriers": "on or beside the defect", "formation_energy_in_r2scan_ev": -1.53, "correction_included_in_hse06_ev": 0.27, "bonds_of_the_added_Co": "O at 1.93, O at 1.99, O at 2.12 Å", "atoms_with_most_spin": [{"atom": "Co109", "spin": 2.05}], "other_minima": [{"uncorrected_energy_over_this_in_hse06_ev": -0.45, "unpaired_electrons": 2, "carriers": "some trapped elsewhere in the film"}, {"uncorrected_energy_over_this_in_hse06_ev": -0.45, "unpaired_electrons": 4, "carriers": "some trapped elsewhere in the film"}, {"uncorrected_energy_over_this_in_hse06_ev": -0.1, "unpaired_electrons": 2, "carriers": "some trapped elsewhere in the film"}], "unpaired_electrons_tried_in_either_method": [0, 2, 4], "starts": {"HSE06": 5, "r²SCAN": 19}, "largest_force_ev_per_angstrom": 0.018, "relaxed_positions_of_atoms_that_moved_over_0.15_angstrom": {"O4": [8.17, 1.64, 6.71], "O15": [6.61, 1.45, 4.46], "O20": [5.26, 11.09, 8.21], "O24": [5.26, 10.51, 5.53], "O36": [5.03, 2.73, 6.85], "Ti104": [5.21, 2.48, 5.02], "Co109": [7.17, 11.12, 7.9]}}, {"charge": "0", "unpaired_electrons": 1, "carriers": "some trapped elsewhere in the film", "lowest_of_the_charges_tried_at_fermi_levels": "above 3.52 eV", "formation_energy_in_r2scan_ev": 1.32, "correction_included_in_hse06_ev": 0.02, "bonds_of_the_added_Co": "O at 1.97, O at 2.02, O at 2.04, O at 2.04 Å", "atoms_with_most_spin": [{"atom": "Co109", "spin": 2.49}, {"atom": "Ti88", "spin": -0.86, "from_the_added_atom_angstrom": 5.4, "bonds": "O at 2.00, O at 2.06, O at 2.09, O at 2.10, O at 2.13, O at 2.21, O at 2.25 Å"}, {"atom": "Ti101", "spin": -0.54, "from_the_added_atom_angstrom": 2.6, "bonds": "O at 1.94, O at 1.99, O at 2.02, O at 2.02, O at 2.03, O at 2.04 Å"}], "other_minima": [{"uncorrected_energy_over_this_in_hse06_ev": 0.0, "unpaired_electrons": 3}, {"uncorrected_energy_over_this_in_hse06_ev": 0.06, "unpaired_electrons": 3}, {"uncorrected_energy_over_this_in_hse06_ev": 0.06, "unpaired_electrons": 1}, {"uncorrected_energy_over_this_in_hse06_ev": 0.54, "unpaired_electrons": 3}], "unpaired_electrons_tried_in_either_method": [1, 3], "starts": {"HSE06": 6, "r²SCAN": 24}, "largest_force_ev_per_angstrom": 0.023, "relaxed_positions_of_atoms_that_moved_over_0.15_angstrom": {"O24": [5.34, 10.53, 5.59], "O47": [3.44, 1.74, 4.81], "O49": [8.37, 9.98, 5.49], "Ti97": [8.98, 6.65, 8.05], "Co109": [8.19, 9.31, 7.41]}}]}